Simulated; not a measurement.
{"formula": "FeSn4", "space_group": "P4/mmm", "property": "magnetic ground state among collinear orders", "method": {"name": "r²SCAN", "program": "dft", "known_error": "On metals of V to Ni other than oxides and halides in our tests, it told rightly whether a magnet has a net moment or is an antiferromagnet in 82 of 96, made strong magnets' net moments 14% too large on average, and gave moments to 13 of 22 that have no magnetic order. Its competing phases and elements may have used one too. Put on one zero, their energies agreed within 0.13 meV per atom in nine of ten, but about one magnetic run in fifty ended in another state."}, "notes": ["The moments are spins alone, and a site's is that within a sphere whose radius is about 0.4 of its atom's shortest bond.", "The values with spin–orbit coupling rest on a further run, with no atom moved and the spins started along c. All the others leave it out.", "r²SCAN puts the magnetic metals Cr, Fe and Co too low in energy beside many of their compounds, so one that has been made can seem unstable, most of all where that element is among its competing phases. r²SCAN puts grey tin, the reference for Sn, about 0.1 eV per atom too far below white tin, the metal (against the real difference in Mehl et al., arXiv:2010.07168). So a metal's formation energy can be about 0.1 eV too high for each Sn atom, as our fit to measured intermetallics also finds, with a wide scatter. That changes its energy above the hull only where elemental Sn is a competing phase.", "r²SCAN can give a metal moments that are too large, or that the real one lacks, and can choose the wrong order."], "caution": "Some of these results are doubtful; see the notes after them.", "values": {"magnetic_order": "antiferromagnetic", "kind_of_order_is_decided_in_this_method": true, "net_moment_μB_per_formula_unit": 0.0, "site_moments_μB": {"Fe": [2.73, -2.73]}, "with_spin_orbit": {"sizes_of_spin_moments_μB": {"Fe": 2.69}}, "without_it_on_the_same_k_points": {"sizes_of_spin_moments_μB": {"Fe": 2.69}}, "list_of_orders": [{"order": "the ground state's order (spins opposed in all of the Fe–Fe pairs at 3.05 Å and none at 6.25 Å)", "energy_meV_per_magnetic_atom": -100}, {"order": "spins opposed in all of the Fe–Fe pairs at 3.05 Å and half at 6.25 Å", "energy_meV_per_magnetic_atom": -61}, {"order": "spins opposed in all of the Fe–Fe pairs at 3.05 Å and all at 6.25 Å", "energy_meV_per_magnetic_atom": -51}, {"order": "parallel spins", "energy_meV_per_magnetic_atom": 0}]}, "structure": {"cell": {"a": 6.23, "c": 3.113}, "sites": [["Fe", "1a", 0, 0, 0], ["Sn", "4k", 0.261, 0.261, 0.5]], "relaxed_in": "r²SCAN", "starting_structure": "a calculated one from the Alexandria database"}, "ground_state": {"method": "r²SCAN", "program": "dft", "energy_above_hull_meV_per_atom": 136}, "notes_on_the_results": {"notes": ["By their coarse meshes of k-points, the list's energies can be several meV off.", "The crystal's relaxation moved far from the starting structure.", "The crystal's relaxation began in space group P4/mcc with 10 atoms in the primitive cell, and ended within 0.03 Å of the higher symmetry of space group P4/mmm.", "Spins are opposed in all of the Fe–Fe pairs at 3.11 Å. The spins form alternating (001) layers, 3.1 Å apart.", "This is the lowest state found from 15 collinear starts. The list's distances and energies, per Fe, are from rougher runs with fewer k-points, on the structure relaxed from parallel spins. With the two compared states relaxed and with the full k-points, this state lies 121 meV per Fe below parallel spins. The list leaves out further states, from +11.3 up."]}}